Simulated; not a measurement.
{"formula": "SbSeI", "space_group": "Pnma", "property": "the optical frequencies, with the atoms that move in each", "method": {"name": "lattice dynamics at Γ, starting from the crystal as relaxed in r²SCAN0", "program": "our DFT code", "run_in": "r²SCAN0", "as_run": ["Our DFT code calculated the vibrations at Γ by perturbation theory in r²SCAN0, for the relaxed crystal. The force constants come from a coarser k-mesh than usual, and are corrected by the change that r²SCAN shows between the two."], "in_general": "The harmonic frequencies at the zone centre of the primitive cell are calculated in the ground state's own method and magnetic order, for a metal or an insulator. They leave out the longitudinal shift, anharmonicity and the rest of the zone, so they can't show that a crystal is stable. Against 15 or more crystals' measurements, r²SCAN's and HSE06's highest frequency was typically 2 or 3% off, more if soft. Our DFT code gives the force constants, or VASP the forces on displaced atoms, from which our own scripts take them. The scripts impose the crystal's symmetry and the acoustic sum rule, and find the modes."}, "notes": ["Our DFT code calculated the vibrations at Γ by perturbation theory in r²SCAN0, for the relaxed crystal. The force constants come from a coarser k-mesh than usual, and are corrected by the change that r²SCAN shows between the two."], "caution": "Some of these results are doubtful; see the notes after them.", "values": {"lowest_optical_vibration_at_Γ_in_cm⁻¹": -32, "highest_vibration_at_Γ_without_the_longitudinal_shift_in_cm⁻¹": 237}, "structure": {"cell": {"a": 9.041, "b": 4.154, "c": 10.715}, "sites": [["Sb", "4c", 0.1053, 0.25, 0.1289], ["Se", "4c", 0.3392, 0.25, 0.4596], ["I", "4c", 0.0193, 0.25, 0.6813]], "relaxed_in": "r²SCAN0", "starting_structure": "a measured one from the Crystallography Open Database"}, "notes_on_the_results": {"notes": ["Optical vibrations at Γ in cm⁻¹, each with the element that has the largest share of its kinetic energy: 32i (58% Sb), 18i (93% Sb), 12 (97% Sb), 26 (44% I), 31 (78% I), 31 (99% Sb), 34 (71% I), 37 (72% I), 42 (54% Sb), 55 (88% I), 62 (68% I), 65 (64% I), 66 (58% I), 67 (93% I), 69 (95% I), 99 (46% Sb), 105 (56% I), 106 (52% Sb), 109 (59% I), 122 (37% Sb), 124 (77% Se), 124 (74% Se), 130 (47% Se), 136 (96% Se), 138 (96% Se), 171 (61% Se), 181 (60% Se), 185 (56% Se), 185 (54% Sb), 225 (70% Se), 228 (70% Se), 234 (58% Se), 237 (59% Se). In a polar crystal these are the transverse frequencies.", "An imaginary frequency means that in r²SCAN0 the crystal would distort along that vibration. Moving the atoms along the vibration at 32i cm⁻¹ would lower the space group to Pna2_1.", "With an imaginary vibration, no element's frequency in step with its copies is given, nor the root mean square of all."], "on_the_method": {"caveats": ["An imaginary frequency means that in r²SCAN0 the crystal would distort along that vibration."]}}, "run_times": {"this_calculation": ["Our DFT code, r²SCAN0 DFPT Γ-point phonons with their ground state (12 atoms, 8 k-points): 8.9 min on 16 vCPUs (AMD EPYC).", "Our DFT code, r²SCAN DFPT Γ-point phonons with their ground state (12 atoms, 8 k-points): 4.7 min on 4 vCPUs (Intel Xeon).", "Our DFT code, r²SCAN DFPT Γ-point phonons with their ground state (12 atoms, 40 k-points): 1.9 min on 16 vCPUs (AMD EPYC).", "Together these used 3.2 vCPU-hours."]}}